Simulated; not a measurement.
{"formula": "Ac3Ni2ScO9", "space_group": "P-3m1", "property": "band gap", "method": {"name": "HSE06, without phonons or spin–orbit coupling", "program": "dft", "known_error": "In our tests HSE06 and r²SCAN disagreed on which magnets are half-metals, as on Co₂MnSi and Co₂FeSi, and we have no test of one spin's gap against measurement."}, "notes": ["HSE06 exaggerates a metal's splitting of the spins, and can make a half-metal of one that really has no such gap, or no moments.", "The calculation keeps the crystal's symmetry, so it could miss a gap that needs orbitals or charges to order, or atoms to pair.", "The remaining notes are on the crystal's structure and ground state.", "r²SCAN+U can choose the wrong magnetic order, or give one to a crystal that really has none."], "caution": "The crystal's structure or ground state is in some doubt; see the notes after the results.", "values": {"band_gap_eV": 0.0, "gap_of_one_spin_eV": 4.37, "sizes_of_the_largest_moments_within_atomic_spheres_μB": {"Ni": 1.15, "O": 0.15}}, "structure": {"cell": {"a": 5.6, "c": 6.865}, "sites": [["Ni", "2d", "1/3", "2/3", 0.3349], ["Sc", "1a", 0, 0, 0], ["Ac", "1b", 0, 0, 0.5], ["Ac", "2d", "1/3", "2/3", 0.8242], ["O", "3f", 0.5, 0, 0.5], ["O", "6i", 0.1706, 0.8294, 0.174]], "relaxed_in": "r²SCAN+U (U = 2.4 eV on Ni)", "starting_structure": "a calculated one from the Alexandria database"}, "ground_state": {"method": "r²SCAN+U", "program": "dft", "energy_above_hull_meV_per_atom": 25, "band_gap_eV": 0.0, "band_gap_with_spin_orbit_eV": 0.0, "magnetic_order": "ferromagnetic"}, "notes_on_the_results": {"notes": ["The valence and conduction bands overlap, by at least 0.27 eV.", "It is a half-metal in HSE06: the minority spin has a gap of 4.37 eV, with the Fermi level about 1.5 eV above the gap's lower edge.", "In r²SCAN+U it is a half-metal too.", "The remaining notes are on the crystal's structure and ground state.", "The Ni ions lie on a symmetry axis and, by a rough count from the net moment, may have their d level partly filled, and no run started from a Jahn–Teller distortion that alternates from ion to ion. So r²SCAN+U could have missed a gap that needs such a distortion, or an order of the orbitals or charges.", "The crystal comes out as a metal with its U, which suits insulators: a U favours moments, and an order of charges or orbitals that would open a gap can be missed."]}, "run_times": {"this_property": ["HSE06 single point with band energies, 2 runs (15 atoms, 100 k-points, bands at 8 k-points, spin-polarised): 2.2 to 2.4 min each on 32 vCPUs (Intel Xeon).", "PBEsol+U single point, 6 runs (15 atoms, 18 k-points, spin-polarised): 10 to 33 s each on 4 vCPUs (Intel Xeon), summing to 2.3 min.", "PBEsol+U search for the lowest filling of the orbitals (15 atoms, 18 k-points, spin-polarised, light settings): 85 s on 4 vCPUs (Intel Xeon).", "Together these used 2.7 vCPU-hours."]}}